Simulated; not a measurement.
{"formula": "AlCrF5", "space_group": "Immm", "property": "lattice thermal conductivity", "of": {"temperature_K": 300}, "method": {"name": "harmonic phonons by finite displacements in r²SCAN+U", "program": "Our DFT code for the forces and phonopy 4.13 for the interpolation, with our own scripts for the force constants and sums", "known_error": "In our tests of r²SCAN, 11 of 136 crystals with a measured structure had an imaginary mode, and in 7 crystals whose lowest mode was at 20i to 73i cm⁻¹, VASP's lay within 9 cm⁻¹ of it."}, "notes": ["Wavevectors q are in the reciprocal axes of the conventional cell.", "The remaining notes are on the crystal's structure and ground state.", "In our tests on five chlorides and bromides, the gap in r²SCAN with a U was up to 1.5 eV too narrow. We have tested no fluoride, whose gap may be several eV too narrow.", "r²SCAN+U can choose the wrong magnetic order, or give one to a crystal that really has none."], "caution": "The crystal's structure or ground state is in some doubt; see the notes after the results.", "structure": {"cell": {"a": 3.611, "b": 6.213, "c": 7.468}, "sites": [["Al", "2a", 0, 0, 0], ["Cr", "2c", 0.5, 0.5, 0], ["F", "2b", 0, 0.5, 0.5], ["F", "4g", 0, 0.291, 0], ["F", "4i", 0, 0, 0.2393]], "relaxed_in": "r²SCAN+U (U = 1 eV on Cr)", "starting_structure": "a calculated one from the Materials Project"}, "values": {"conductivity_W_per_m_K": null}, "ground_state": {"method": "r²SCAN+U", "program": "our DFT code", "energy_above_hull_meV_per_atom": 29, "magnetic_order": "ferromagnetic", "kind_of_order_is_decided_in_this_method": false}, "notes_on_the_results": {"notes": ["No conductivity was calculated, since the Boltzmann equation needs every phonon to be real.", "There are imaginary modes at 3 of the 5 wavevectors that were calculated. The lowest calculated mode is 141i cm⁻¹ at q = (0, 1/2, 1/2). It has 87% of its kinetic energy on F and 13% on Al, and moves the atoms mostly along a. F moves furthest. So the crystal would distort at 0 K, unless zero-point motion prevents it. Heat can make such a structure stable, which harmonic phonons can't show.", "The remaining notes are on the crystal's structure and ground state.", "The lowest calculated mixture of competing phases rests on the fitted energy of Cr, with which that metal's compounds are usually off by 0.1 eV for each of its atoms, and seldom by over 0.3. Alloys and other metal-rich compounds of Cr are left out in r²SCAN+U, and one of them might lower the mixture.", "The magnetic order is undecided, since the lowest states are too close to rank with confidence.", "The gap depends on the order: in r²SCAN+U and on the same k-points, another state, with opposed spins and no net moment, has a gap that is 0.17 eV wider."]}, "run_times": {"this_property": ["Our DFT code, r²SCAN+U single point (7 atoms, 360 k-points, spin-polarised): 18 s on 4 vCPUs (AMD EPYC).", "Our DFT code, r²SCAN+U single point, 38 runs (spin-polarised): from 8 s (7 atoms, 360 k-points) to 24 s (14 atoms, 180 k-points) on 16 vCPUs (AMD EPYC), summing to 11 min.", "Our DFT code, PBEsol+U single point, 5 runs (7 atoms, spin-polarised): from 5 s (72 k-points, light settings) to 10 s (500 k-points) on 4 vCPUs (AMD EPYC), summing to 35 s.", "Our DFT code, PBEsol+U search for the lowest filling of the orbitals, 2 runs (7 atoms, 32 k-points, spin-polarised, light settings): 2 to 4 s each on 4 vCPUs (AMD EPYC).", "Our DFT code, PBEsol+U relaxation (7 atoms, 144 k-points, spin-polarised, 6 steps): 14 s on 4 vCPUs (AMD EPYC).", "Our DFT code, PBEsol+U single point with band energies, 2 runs (7 atoms, 500 k-points, spin-polarised): 11 s (bands at 23 k-points) and 16 s (bands at 140 k-points) on 4 vCPUs (AMD EPYC).", "Our DFT code, PBEsol+U DFPT permittivity and Born charges with their ground state (7 atoms, 192 k-points, further k-points of its own for the field's response, spin-polarised): 14 s on 16 vCPUs (AMD EPYC).", "phonopy, phonon spectrum and thermal properties from given force constants (7 atoms): 2 s on 4 vCPUs (AMD EPYC).", "phonopy, phonon density of states from given force constants (7 atoms): 2 s on 4 vCPUs (AMD EPYC).", "Together these used 3.2 vCPU-hours."]}}